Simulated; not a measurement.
{"formula": "Rh2ZnIn", "space_group": "P4/mmm", "property": "relaxed structure and formation energy", "method": {"name": "r²SCAN", "program": "dft", "known_error": "On alloys and other crystals with few anions or none in our tests, it missed measured formation enthalpies by 0.05 eV per atom and volumes by 1.5% on average. Its competing phases and elements may have used any of our builds. Put on one zero, their energies agreed within 0.13 meV per atom in nine of ten, but about one magnetic run in fifty ended in another state."}, "notes": ["A learned potential took the relaxation's first steps, and DFT finished it. No distortion of lower symmetry was looked for, except any that an order of spins or orbitals brings, so the crystal may be unstable against one.", "The hull is built from a list of measured and predicted phases of these elements, in the same method. Most of those were relaxed by a learned potential and then loosely by DFT, which in a few left the potential's cell as it was.", "In our tests the cohesive energies of 22 transition metals missed by 0.4 eV per atom on average, and a compound carries its elements' errors in proportion.", "The states at the Fermi level are averaged over about 0.1 eV.", "The formation energy is relative to fcc Rh, hcp Zn and tetragonal In."], "values": {"formation_energy_eV_per_atom": -0.487, "energy_above_hull_meV_per_atom": 20, "cohesive_energy_eV_per_atom": 4.18, "band_gap_eV": 0.0, "states_at_fermi_level_per_eV_per_atom": 0.32, "unenhanced_sommerfeld_coefficient_mJ_per_K2_per_mol_of_atoms": 0.75, "density_g_per_cm3": 10.74, "volume_Å3_per_atom": 14.93, "magnetic_order": "none", "dimensions_of_bonding": 3, "is_polar": false, "nearest_neighbours_Å": {"Rh–In": 2.69, "Rh–Zn": 2.69}, "neighbours": {"Rh": "4 Zn at 2.69 Å, 4 In at 2.69 Å and 6 Rh (4 at 3.09 and 2 at 3.13 Å)", "Zn": "8 Rh at 2.69 Å, 4 In at 3.09 Å and 2 Zn at 3.13 Å", "In": "8 Rh at 2.69 Å, 4 Zn at 3.09 Å and 2 In at 3.13 Å"}, "lowest_mixture_of_other_formulas": [{"formula": "Rh3Zn2In", "space_group": "P4/mmm", "share_of_atoms": 0.5, "formation_energy_eV_per_atom": -0.478, "structure_is_from": "Alexandria"}, {"formula": "Rh3ZnIn2", "space_group": "P4/mmm", "share_of_atoms": 0.5, "formation_energy_eV_per_atom": -0.516, "structure_is_from": "Alexandria"}], "energy_above_that_mixture_meV_per_atom": 10}, "structure": {"cell": {"a": 4.368, "c": 3.129}, "sites": [["Rh", "2e", 0, 0.5, 0.5], ["Zn", "1a", 0, 0, 0], ["In", "1c", 0.5, 0.5, 0]], "relaxed_in": "r²SCAN", "before_relaxation": {"source": "a calculated one from the Open Quantum Materials Database", "space_group": "P4/mmm", "cell": {"a": 4.414, "c": 3.168}, "sites": [["Rh", "2e", 0, 0.5, 0.5], ["Zn", "1a", 0, 0, 0], ["In", "1c", 0.5, 0.5, 0]]}}, "notes_on_the_results": {"notes": ["The crystal lies 20 meV per atom above another structure of this formula, one from the Materials Project in space group Fm-3m. That structure has a formation energy of −0.507 eV per atom and 14.9 Å³ per atom, and is listed with 4 atoms in its primitive cell. On its own mesh of k-points, that structure's gap is zero in r²SCAN.", "No lower state came from starting with parallel spins."]}, "run_times": {"relaxation_and_ground_state": ["The learned potential PET-MAD, first guess at the structure, which DFT may not use (4 atoms): 12 s on 4 vCPUs (AMD EPYC).", "r²SCAN single point, 4 runs (4 atoms): from 4 s to 18 s (both of those: 504 k-points, spin-polarised, light settings) on 4 vCPUs, summing to 49 s.", "r²SCAN relaxation (4 atoms, 576 k-points, 4 steps): 16 s on 4 vCPUs (Intel Xeon).", "r²SCAN relaxation (4 atoms, 3,388 k-points, 4 steps): 17 s on 16 vCPUs (Intel Xeon).", "r²SCAN single point with band energies (4 atoms, 784 k-points, bands at 328 k-points): 23 s on 4 vCPUs (Intel Xeon).", "Together these used 11 vCPU-minutes."]}}